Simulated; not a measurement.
{"formula": "Ba2BiV2O7(PO4)", "space_group": "P2_1/c", "property": "band gap", "method": {"name": "HSE06, without phonons or spin–orbit coupling, but for the values that name the coupling", "program": "dft"}, "notes": ["HSE06's band edges were sought on its k-mesh, at points where the ground state's bands lie at or near their edges, and where its own levels pointed to a narrower gap. So a place that symmetry doesn't fix is usually taken from those bands, and is only rough.", "The change that spin–orbit coupling makes to the gap is from HSE06 made self-consistent with it.", "HSE06's band edges weren't searched for again with the coupling, so its gap with that may really be narrower.", "Coordinates of k are in the reciprocal axes of the conventional cell."], "caution": "The crystal's structure or ground state is in some doubt; see the notes after the results.", "structure": {"cell": {"a": 12.272, "b": 7.726, "c": 10.928, "beta": 103.06}, "sites": [["Ba", "4e", 0.0538, 0.2473, 0.3891], ["Ba", "4e", 0.2784, 0.732, 0.9454], ["Bi", "4e", 0.4966, 0.5007, 0.72], ["V", "4e", 0.1843, 0.0175, 0.174], ["V", "4e", 0.1879, 0.02, 0.6708], ["P", "4e", 0.4053, 0.246, 0.4779], ["O", "4e", 0.1103, 0.5582, 0.7728], ["O", "4e", 0.1149, 0.5596, 0.0355], ["O", "4e", 0.1219, 0.5565, 0.533], ["O", "4e", 0.1274, 0.5554, 0.2812], ["O", "4e", 0.1694, 0.2488, 0.1674], ["O", "4e", 0.3013, 0.1362, 0.4502], ["O", "4e", 0.3158, 0.569, 0.7167], ["O", "4e", 0.3207, 0.5606, 0.1954], ["O", "4e", 0.3835, 0.0579, 0.9791], ["O", "4e", 0.4796, 0.2161, 0.378], ["O", "4e", 0.4846, 0.2037, 0.6103]], "relaxed_in": "r²SCAN", "starting_structure": "a calculated one from the Materials Project"}, "values": {"band_gap_eV": 4.55, "gap_type": "direct", "valence_top_at": "near k = (0.47, 0.3, 0)", "conduction_bottom_at": "near k = (0.47, 0.3, 0)", "least_direct_gap_eV": 4.55, "band_gap_with_spin_orbit_eV": 4.26, "least_direct_gap_with_spin_orbit_eV": 4.26}, "ground_state": {"method": "r²SCAN", "program": "dft", "energy_above_hull_meV_per_atom": 7, "band_gap_eV": 3.49, "band_gap_with_spin_orbit_eV": 3.32, "magnetic_order": "none"}, "notes_on_the_results": {"notes": ["The valence bands are as high at a point near k = (0, 0.33, 0), to within 0.01 eV.", "The remaining notes are on the crystal's structure and ground state.", "The ground state's band edges weren't searched for again with spin–orbit coupling, so its gap with that may be too wide."], "on_the_method": {"known_error": "In our tests on 35 oxides of early transition metals to which it gave over 4 eV, HSE06's gap was always wider than the measured one, mostly an edge of absorption, by 1.0 eV on average."}}, "run_times": {"this_property": ["HSE06 single point with band energies, 2 runs (68 atoms, 9 k-points): 2.2 min (bands at 3 k-points) and 3.8 min (bands at 10 k-points) on 32 vCPUs.", "HSE06+SOC single point with band energies (68 atoms, 9 k-points, bands at 3 k-points): 7.9 min on 32 vCPUs (AMD EPYC).", "Together these used 7.4 vCPU-hours."]}}